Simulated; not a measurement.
{"material": "amorphous SiO₂/largely crystalline HfO₂ with an oxide layer of 50% Ta and 50% Tl", "family": "dipole layers between amorphous silica and largely crystalline hafnia", "design": {"dopant": "Tl", "codopant": "Ta", "share": 50}, "added_cations_1e14_per_cm2": {"Ta": 3.63, "Tl": 3.63}, "method": "Learned potentials made this structure. NEP89 quenched the two films, and PET-MAD relaxed them, and then, with every mass set to 25 u, melted the middle of the stack at 5000 K, held it at 3200 K for 4.5 ps, cooled it to 1400 K in 9 ps and then to 100 K, and relaxed it. r²SCAN at 500 eV (PAW, Γ point, dipole correction) then relaxed it for up to 12 steps, towards 0.12 eV/Å. Atoms tagged 0 stayed where the potentials put them, and those tagged 2 moved as one body. The undoped stacks' and crystalline oxides' values were calculated beforehand in the DFT code, with the same PAW files. A threshold shift is the vacuum step of a blank, which is the same stack with a layer of HfO₂, less this stack's.", "check_against_measurements": "This method missed its check: for six elements, differences between mean shifts were 0.32 V off, where 0.25 was allowed and predicting no change gives 0.44. That supports a large change's direction, and not its size. The other quantities are unchecked. No measured shift was compared for Tl.", "limits": "There is no silicon channel, gate metal or fixed charge, and the layer was put at the interface by hand. The potentials have no explicit long-range electrostatics. PET-MAD's energies favour large dipoles more than r²SCAN's do, so it probably exaggerates differences between layers. The slab's free faces can set its gap. The melt's height is fixed by an assumed volume for each oxide, which the added thickness mostly repeats.", "note": "This is one small glass. Its step scatters from glass to glass by 0.6 to 1.2 V, depending on the layer, so only the mean of many is a prediction. A state's shares are as the DFT code divides it among the atoms, and another division would give other shares.", "zero_of_the_shifts": "The blank only adds HfO₂ to HfO₂, which should shift nothing, yet its vacuum step lies 0.26 ± 0.05 V from that of the stack with no layer, for an unknown cause. So the zero of these shifts is unsure by about that much, and those from the blank were mostly more negative than the measured ones.", "threshold_shift_of_all_cells_V": {"mean": -0.627, "standard_error": 0.073, "cells": 128, "mean_from_the_stack_with_no_layer": -0.362}, "r2SCAN": {"vacuum_step_hafnia_less_silica_eV": -0.968, "slab_gap_eV": 3.909, "highest_filled_state_shares": {"O": 0.6, "Si": 0.01, "Hf": 0.01, "Ta": 0.03, "Tl": 0.35}, "lowest_empty_state_shares": {"O": 0.39, "Si": 0.01, "Hf": 0.14, "Ta": 0.14, "Tl": 0.32}, "threshold_shift_V": -0.46, "largest_force_left_eV_per_angstrom": 0.11, "dopants": {"Ta": {"effective_coordination_number": 5.35, "oxygen_bond_angstrom": 1.958, "share_of_its_oxygens_on_Si": 0.45, "share_of_its_oxygens_on_Hf": 0.4}, "Tl": {"effective_coordination_number": 4.39, "oxygen_bond_angstrom": 2.716, "share_of_its_oxygens_on_Si": 0.5, "share_of_its_oxygens_on_Hf": 0.33}}, "Si_O_Si_bridges": 42, "oxygens_on_one_Si": 12, "O_O_bonds": 0}, "structure_from_the_learned_potentials": {"cell_angstrom": [10.5, 10.5, 29.0], "elements": "O Si Si Si O O O Si O O O Si Si O Si O Si Si Si O Si O O Si O O O Si Si O O O O O Si O O Si O O Si O O O O Si O O Si O O O O Si O Si O O O Si Si O O Si O O O O O O O O O O O O O O O Hf O O O Hf O O O Hf O O Hf O Hf O O O O Hf O O O Hf O O Hf O O Hf Hf Hf O O O Hf O Hf O O O O O Hf Hf Hf Hf O O O Hf Hf O O Hf O O O Hf Hf Hf O Hf O O O Ta O Ta O Tl O Tl O O Ta Ta O O O Tl Tl O O O O", "tags": "00111100000110111001000110100110001110100111110011010100111110001101111012212111111212121221211121122221122121122121221212122111122212221121222111111111111111111111", "positions_angstrom": [[3.377, 3.662, 5.789], [4.443, 4.417, 6.772], [6.854, 6.209, 9.005], [3.182, 9.798, 11.721], [5.92, 7.93, 11.917], [1.895, 6.134, 11.332], [4.053, 10.207, 8.237], [3.452, 9.07, 7.234], [10.32, 10.194, 5.602], [0.429, 7.787, 6.885], [9.6, 4.135, 7.1], [4.913, 7.876, 13.18], [4.868, 0.589, 9.44], [0.727, 4.237, 5.145], [4.733, 2.991, 16.481], [7.776, 9.618, 11.218], [1.322, 7.647, 11.079], [1.226, 7.245, 8.234], [0.24, 4.218, 8.219], [3.918, 4.433, 11.041], [5.361, 7.169, 6.717], [0.87, 9.965, 8.057], [9.397, 2.346, 5.111], [7.47, 8.021, 11.478], [0.564, 1.353, 9.933], [4.699, 8.564, 6.33], [8.451, 1.733, 10.554], [9.644, 3.925, 5.513], [10.428, 0.563, 8.732], [2.67, 8.534, 10.894], [9.077, 10.243, 9.102], [4.219, 6.012, 6.65], [7.773, 5.666, 7.744], [6.551, 6.678, 5.725], [0.844, 1.082, 12.95], [4.91, 2.227, 9.757], [10.159, 3.72, 9.699], [0.819, 9.331, 6.557], [7.046, 1.444, 18.482], [2.749, 7.837, 8.072], [1.814, 3.294, 5.991], [7.644, 7.015, 10.184], [1.935, 0.248, 12.074], [5.266, 1.478, 16.608], [5.885, 4.169, 16.315], [3.113, 5.402, 12.118], [6.019, 4.172, 6.38], [0.948, 5.666, 8.33], [7.884, 0.242, 10.054], [6.464, 0.289, 9.28], [9.992, 1.498, 7.479], [0.387, 8.207, 12.23], [1.41, 1.772, 5.581], [4.78, 3.874, 9.754], [2.364, 9.515, 6.106], [7.235, 5.285, 6.235], [1.935, 5.011, 16.308], [1.781, 1.89, 13.948], [0.585, 7.726, 9.642], [9.977, 2.366, 10.614], [7.346, 4.468, 15.575], [4.112, 3.984, 8.297], [5.928, 7.349, 8.245], [10.37, 1.303, 5.897], [6.093, 4.893, 9.669], [10.472, 2.269, 12.151], [1.483, 3.366, 7.589], [8.406, 7.604, 12.717], [4.3, 0.048, 10.846], [7.527, 3.638, 14.243], [3.911, 9.195, 13.068], [8.346, 4.826, 5.118], [8.95, 1.222, 16.383], [3.504, 5.242, 22.071], [0.002, 10.492, 22.068], [8.879, 1.345, 20.207], [7.002, 7.77, 21.881], [5.12, 3.906, 20.034], [10.448, 3.585, 14.88], [3.511, 7.981, 19.706], [5.325, 6.641, 20.052], [1.858, 3.889, 19.747], [3.42, 1.237, 18.393], [0.003, 3.768, 23.457], [0.034, 9.459, 18.198], [8.751, 2.475, 23.828], [8.84, 3.901, 20.016], [1.753, 1.105, 22.351], [1.693, 1.362, 20.257], [5.252, 7.727, 23.836], [3.504, 3.767, 23.454], [10.498, 1.464, 18.284], [5.254, 1.104, 22.351], [7.484, 6.088, 15.384], [1.755, 9.136, 20.09], [8.524, 4.12, 16.682], [3.501, 2.516, 21.867], [8.758, 0.231, 18.397], [5.23, 1.36, 20.2], [1.757, 4.915, 23.888], [3.503, 10.489, 22.065], [8.753, 6.36, 22.368], [1.752, 2.474, 23.821], [5.489, 6.938, 17.124], [1.638, 5.366, 18.369], [8.753, 10.171, 23.885], [0.004, 5.244, 22.075], [7.032, 8.012, 19.563], [0.002, 9.024, 23.463], [1.748, 0.025, 18.666], [1.671, 6.634, 20.209], [5.253, 2.474, 23.823], [10.495, 2.52, 21.87], [8.845, 5.357, 18.5], [5.253, 4.914, 23.886], [10.474, 8.015, 19.735], [10.494, 7.771, 21.882], [8.75, 7.728, 23.843], [0.062, 6.593, 18.24], [7.002, 2.518, 21.868], [5.612, 8.004, 14.632], [8.752, 1.108, 22.353], [6.965, 2.932, 19.85], [5.255, 6.356, 22.364], [7.004, 3.767, 23.456], [8.618, 9.205, 19.807], [3.368, 9.306, 18.117], [10.47, 4.006, 18.086], [5.274, 0.236, 18.428], [3.503, 9.023, 23.46], [7.005, 5.243, 22.073], [1.754, 10.17, 23.882], [0.02, 2.748, 19.843], [5.252, 10.17, 23.882], [1.75, 7.728, 23.835], [8.755, 4.916, 23.889], [5.138, 5.384, 18.368], [3.534, 2.691, 19.77], [7.003, 9.022, 23.462], [3.325, 6.433, 18.351], [1.753, 6.357, 22.365], [7.004, 10.49, 22.068], [3.501, 7.768, 21.879], [8.746, 6.641, 20.204], [10.072, 2.708, 16.546], [3.981, 3.7, 17.796], [6.936, 7.76, 16.147], [0.255, 7.68, 14.871], [2.646, 7.397, 15.646], [7.895, 7.106, 17.849], [3.184, 0.272, 15.337], [8.266, 8.799, 15.156], [3.778, 3.061, 15.199], [9.728, 8.63, 13.802], [1.938, 3.645, 14.948], [5.32, 9.156, 19.786], [6.869, 9.414, 17.658], [2.394, 4.579, 13.32], [7.273, 1.136, 14.374], [9.211, 4.88, 12.898], [6.968, 4.656, 18.661], [10.302, 0.018, 13.635], [4.05, 6.504, 12.904], [1.435, 2.32, 16.435]]}, "structure_after_r2SCAN": {"cell_angstrom": [10.5, 10.5, 29.0], "elements": "O Si Si Si O O O Si O O O Si Si O Si O Si Si Si O Si O O Si O O O Si Si O O O O O Si O O Si O O Si O O O O Si O O Si O O O O Si O Si O O O Si Si O O Si O O O O O O O O O O O O O O O Hf O O O Hf O O O Hf O O Hf O Hf O O O O Hf O O O Hf O O Hf O O Hf Hf Hf O O O Hf O Hf O O O O O Hf Hf Hf Hf O O O Hf Hf O O Hf O O O Hf Hf Hf O Hf O O O Ta O Ta O Tl O Tl O O Ta Ta O O O Tl Tl O O O O", "tags": "00111100000110111001000110100110001110100111110011010100111110001101111012212111111212121221211121122221122121122121221212122111122212221121222111111111111111111111", "positions_angstrom": [[3.377, 3.662, 5.789], [4.443, 4.417, 6.772], [6.863, 6.217, 8.998], [3.256, 9.793, 11.68], [6.03, 7.908, 12.02], [2.029, 6.151, 11.21], [4.053, 10.207, 8.237], [3.452, 9.07, 7.234], [10.32, 10.194, 5.602], [0.429, 7.787, 6.885], [9.6, 4.135, 7.1], [4.953, 7.853, 13.214], [4.909, 0.578, 9.417], [0.727, 4.237, 5.145], [4.724, 3.082, 16.419], [7.801, 9.618, 11.225], [1.428, 7.652, 11.03], [1.226, 7.245, 8.234], [0.24, 4.218, 8.219], [3.992, 4.402, 11.031], [5.361, 7.169, 6.717], [0.87, 9.965, 8.057], [9.397, 2.346, 5.111], [7.54, 8.014, 11.479], [0.578, 1.363, 9.914], [4.699, 8.564, 6.33], [8.471, 1.723, 10.551], [9.644, 3.925, 5.513], [10.428, 0.563, 8.732], [2.747, 8.565, 10.802], [9.094, 10.228, 9.109], [4.219, 6.012, 6.65], [7.773, 5.666, 7.744], [6.551, 6.678, 5.725], [0.926, 1.099, 12.883], [4.96, 2.215, 9.71], [10.154, 3.722, 9.691], [0.819, 9.331, 6.557], [7.128, 1.511, 18.399], [2.749, 7.837, 8.072], [1.814, 3.294, 5.991], [7.651, 7.026, 10.17], [2.012, 0.264, 11.999], [5.336, 1.6, 16.528], [5.868, 4.294, 16.366], [3.186, 5.403, 12.058], [6.019, 4.172, 6.38], [0.948, 5.666, 8.33], [7.902, 0.234, 10.051], [6.501, 0.268, 9.25], [9.992, 1.498, 7.479], [0.574, 8.187, 12.256], [1.41, 1.772, 5.581], [4.824, 3.857, 9.729], [2.364, 9.515, 6.106], [7.235, 5.285, 6.235], [1.967, 5.052, 16.182], [1.861, 1.923, 13.86], [0.599, 7.74, 9.646], [9.993, 2.369, 10.601], [7.316, 4.499, 15.552], [4.112, 3.984, 8.297], [5.928, 7.349, 8.245], [10.37, 1.303, 5.897], [6.124, 4.886, 9.644], [10.516, 2.276, 12.122], [1.483, 3.366, 7.589], [8.569, 7.571, 12.63], [4.404, 0.044, 10.851], [7.389, 3.608, 14.253], [3.946, 9.158, 13.032], [8.346, 4.826, 5.118], [8.98, 1.244, 16.283], [3.579, 5.242, 21.948], [0.078, 10.491, 21.945], [8.977, 1.324, 20.093], [7.078, 7.769, 21.758], [5.189, 3.906, 19.898], [10.459, 3.629, 14.786], [3.57, 7.978, 19.58], [5.328, 6.636, 20.033], [1.927, 3.874, 19.66], [3.501, 1.205, 18.272], [0.079, 3.768, 23.334], [0.084, 9.461, 18.106], [8.827, 2.474, 23.706], [8.945, 3.893, 19.87], [1.828, 1.105, 22.228], [1.783, 1.355, 20.131], [5.328, 7.727, 23.714], [3.579, 3.766, 23.331], [10.569, 1.461, 18.152], [5.33, 1.104, 22.228], [7.431, 6.102, 15.295], [1.808, 9.126, 19.997], [8.529, 4.134, 16.61], [3.577, 2.515, 21.745], [8.813, 0.216, 18.296], [5.3, 1.373, 20.083], [1.832, 4.914, 23.765], [3.578, 10.488, 21.942], [8.828, 6.36, 22.245], [1.828, 2.474, 23.699], [5.811, 7.158, 17.504], [1.76, 5.346, 18.284], [8.829, 10.171, 23.762], [0.079, 5.244, 21.953], [7.035, 7.924, 19.329], [0.078, 9.024, 23.341], [1.809, -0.012, 18.566], [1.798, 6.618, 20.084], [5.329, 2.473, 23.7], [10.571, 2.519, 21.747], [8.98, 5.385, 18.351], [5.329, 4.913, 23.764], [10.502, 8.017, 19.617], [10.57, 7.771, 21.759], [8.826, 7.728, 23.72], [0.208, 6.588, 18.159], [7.077, 2.517, 21.746], [5.574, 7.98, 14.71], [8.828, 1.107, 22.231], [7.068, 2.998, 19.757], [5.331, 6.356, 22.242], [7.08, 3.766, 23.333], [8.618, 9.163, 19.633], [3.353, 9.254, 17.97], [10.565, 4.011, 17.955], [5.39, 0.293, 18.321], [3.579, 9.022, 23.337], [7.081, 5.242, 21.95], [1.83, 10.169, 23.759], [0.104, 2.732, 19.723], [5.328, 10.169, 23.76], [1.826, 7.728, 23.712], [8.83, 4.915, 23.766], [5.196, 5.375, 18.356], [3.587, 2.657, 19.658], [7.079, 9.022, 23.34], [3.427, 6.445, 18.18], [1.829, 6.357, 22.242], [7.08, 10.489, 21.945], [3.576, 7.767, 21.757], [8.822, 6.638, 20.056], [10.117, 2.716, 16.448], [3.935, 3.728, 17.734], [7.075, 7.828, 16.098], [0.285, 7.75, 14.903], [2.666, 7.496, 15.628], [8.232, 7.198, 17.596], [3.295, 0.366, 15.249], [8.302, 8.83, 15.02], [3.823, 3.17, 15.107], [9.836, 8.648, 13.734], [1.955, 3.696, 14.843], [5.399, 9.165, 19.594], [7.005, 9.524, 17.473], [2.397, 4.594, 13.209], [7.175, 1.106, 14.414], [9.05, 4.777, 12.819], [7.075, 4.831, 18.662], [10.398, 0.025, 13.564], [4.118, 6.477, 12.886], [1.478, 2.342, 16.306]]}, "run_times": ["melt and quench of 2 cells with the learned potential PET-MAD, 64 runs (164 atoms): 2,117 to 5,622 s each on 4 vCPUs (AMD EPYC, Intel Xeon).", "r²SCAN relaxation, 128 runs (164 atoms): 115 to 777 s each on 16 vCPUs (AMD EPYC, Intel Xeon).", "HSE06 single point, 4 runs (164 atoms): 643 to 810 s each on 16 vCPUs (AMD EPYC)."]}